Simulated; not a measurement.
{"formula": "Nb2Mn3Pt", "space_group": "P6_3/mmc", "property": "plasma frequency and Fermi velocity", "method": {"name": "r²SCAN", "program": "The DFT code and BoltzTraP2 26.3.1", "known_error": "In our tests on 28 metals, its plasma frequencies missed the measured ones by 13% in the median and were mostly too high, most of all in the magnets Fe and FeSn, at 1.7 and 2.6 times the measured."}, "notes": ["BoltzTraP2 interpolated the bands from 1194 irreducible k-points. The sums over the Fermi surface are at 300 K, without spin–orbit coupling, averaged over magnetic domains. The plasma frequency is Drude's, unscreened. All electrons are taken to have one mean free path λ, which isn't calculated. Correlations that make electrons heavier are left out.", "These are the figures of the magnetic order that is given, and can change much with that order.", "The remaining notes are on the crystal's structure and ground state.", "A non-collinear magnetic order, of which none was calculated, may be lower.", "r²SCAN can give a metal moments that are too large, or that the real one lacks, and can choose the wrong order.", "r²SCAN's large moments on Mn made several metals' volumes over 5% too large in our tests."], "caution": "The crystal's structure or ground state is in some doubt; see the notes after the results.", "values": {"plasma_frequency_eV": 1.62, "rms_fermi_velocity_1e5_m_per_s": 1.49, "resistivity_times_mean_free_path_1e-16_ohm_m2": 30.3, "lowest_plasma_frequency_eV": 1.58, "highest_plasma_frequency_eV": 1.7, "resistivity_times_mean_free_path_along_best_axis_1e-16_ohm_m2": 28.6, "resistivity_times_mean_free_path_along_worst_axis_1e-16_ohm_m2": 31.1}, "structure": {"cell": {"a": 5.049, "c": 8.276}, "sites": [["Nb", "4f", "1/3", "2/3", 0.0637], ["Mn", "6h", 0.8274, 0.6548, 0.25], ["Pt", "2a", 0, 0, 0]], "relaxed_in": "r²SCAN", "starting_structure": "a calculated one from the Alexandria database"}, "ground_state": {"method": "r²SCAN", "program": "dft", "energy_above_hull_meV_per_atom": 37, "magnetic_order": "antiferromagnetic"}, "notes_on_the_results": {"notes": ["The plasma frequency is 1.58 eV in the ab plane and 1.70 along c, with a root mean square of 1.62. On their own k-mesh, these sums have 0.69 states per eV and atom at the Fermi level.", "The resistivity times λ is 31.1 × 10⁻¹⁶ Ω m² in the ab plane and 28.6 along c, with a harmonic mean of 30.3.", "The remaining notes are on the crystal's structure and ground state.", "In its magnetic order, a distortion strains the crystal by up to 1.2% and shifts atoms by up to 0.09 Å, which is averaged out in the structure that is given."]}, "run_times": {"this_property": ["r²SCAN single point with band energies, 14 runs (24 atoms, 224 k-points, spin-polarised): from 86 s (bands at 70 k-points) to 2.8 min (bands at 223 k-points) on 16 vCPUs, summing to 32 min.", "BoltzTraP2, band interpolation and Boltzmann transport, 4 runs (24 atoms): from 7 s (24 bands, 70 irreducible k-points) to 13 s (26 bands, 1,194 irreducible k-points) on 4 vCPUs (AMD EPYC), summing to 35 s.", "Together these used 8.5 vCPU-hours."]}}